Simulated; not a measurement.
{"property": "binding of a point defect to a dislocation", "host": "ZnTe", "host_structure": "zinc-blende", "dislocation": "30° Shockley partial", "burgers_vector": "1/6⟨112⟩, 2.50 Å long", "line": "⟨110⟩", "glide_plane": "{111}", "core": "Zn core", "form": "glide set, unreconstructed", "defect": "interstitial Cu", "series": ["Interstitials at the 30° Shockley partial (Zn core) in ZnTe, by defect", "Interstitial Cu at the dislocations of ZnTe, by dislocation"], "definition": "The defect's energy in the perfect crystal less that at its best place found at the core, each over the same cell without it, so that a positive value means attraction. The defect is defined by the atoms added and removed, and may take any shape. The main value has the Fermi level at the middle of each method's own gap, and on each side the charge that HSE06 makes stable there, among those found. The cores' own bands keep their filling.", "cell": "A periodic cell of 576 atoms, 17.3 Å long along the line, has two straight dislocations of opposite sign, joined by a ribbon of intrinsic stacking fault. Each lies 21 Å from the nearest other, and the cell was strained to cancel its mean stress, except along the line. The two cores are chemically unlike, and can carry opposite charges, which shifts each one's electrostatic potential. One dislocation takes the defect.", "method": "Plane-wave PAW DFT in our DFT code, at 0 K, with no vibrations or spin–orbit coupling. Every run has a cutoff of 330 eV (the middle of its fade, and below the program's default for many elements), with our DFT code's larger frozen core for Te, and Gaussian smearing of 0.01 eV. r²SCAN relaxed the structures, at its own lattice. The values in HSE06 and a dielectric-dependent r²SCAN hybrid (12.7% exact exchange, which is 1/ε∞ in r²SCAN) are single points on those. Each supercell's energy follows our DFT code's search for lower electronic states, magnetic ones included. The reference is a perfect supercell of 576 atoms with the same length along the line. Forces are under 0.02 eV/Å, at the k-point (¼, ¼, ¼). Charged cells have Kumagai and Oba's correction, with r²SCAN's static permittivity (a mean of 10.5), and the two cells are aligned by the potential at the atoms farthest from the cores. A charge counts only where our own test finds its carriers bound to the defect, and not spread through the cell or along a core. A carrier that only a hybrid's own relaxation would trap is missed.", "search": "At the core the learned potential PET-MAD made 96 relaxations, from unlike hollows and other places and from random leaps. At each charge of the main search another learned potential relaxed 76 starts. In 192 more in all, the interstitial had changed places with a near atom. DFT relaxed 42 structures: the lowest of those, and at other charges its own lowest and some with a bond opened, and some for their likeness to the crystal's best. The perfect crystal was searched likewise, with 15 in DFT.", "known_errors": "This kind of calculation missed its small check against measurements. In Si, r²SCAN binds neutral O 44% and neutral B 90% more strongly than measured, and neutral Au 53% more weakly, though measurements average over sites. A weaker check of sites, mostly against images of nitride alloys, passed with 9 of 10: in eight cases in GaN, AlN and diamond (four from one experiment) r²SCAN puts the solute on the observed side of the core, as its size alone would, and in GaN it picks the dislocation that gathers more Al, but not the one that gathers more Mg. Binding energies in other hosts, and the charge levels, are unchecked. In 15 repeats, a cell with 1.8 times the atoms changed r²SCAN's binding by 0.025 eV (3%) on average, and by up to 0.08 eV (20%) for a charged dopant in GaAs. In 5, a longer line changed it by 0.016 eV (1%) on average. In 29 random cases, two searches from different seeds, one twice as wide and neither with exchanges of atoms, gave main values within 0.05 eV in 25. For a vacancy and an interstitial in SiC they differed by 0.6 and 0.7 eV (19 and 66%). In 6 cases the energy at some charge differed by over 0.1 eV, so the other charges and the levels are less sure. On 67 bindings in 14 semiconductors, r²SCAN in VASP differed by 0.024 eV (2%) on average, and at most by 0.18 eV (43%), for Cu in InP. That leaves out five in which VASP ended in another spin state, and those in which it gave no value. In 58 tests of r²SCAN, PBEsol and RPBE on small cells, these settings gave forces within 0.5% of those at 600 eV with the default cores.", "doubts": ["A charged defect's binding here includes the electrostatic potential of a charged line, which depends on the distance to the other core, and in a real crystal on its screening."], "charge": {"at_the_core": -1, "in_the_perfect_crystal": 1}, "binding_energy_eV": {"r²SCAN": 0.48, "HSE06": 0.18, "dielectric-dependent r²SCAN hybrid": 0.37}, "agreement": "All find attraction. They span 0.30 eV, or 87% of their mean size.", "by_charge": {"+3": {"r²SCAN at the core": "leaves holes in a band", "r²SCAN in the perfect crystal": "leaves holes in a band"}, "+1": {"r²SCAN at the core": "3 Zn + 3 Te at 2.50–2.68 Å, 0.0 μB", "r²SCAN in the perfect crystal": "3 Te + 3 Zn at 2.59–2.63 Å, 0.0 μB", "binding_eV": {"r²SCAN": -0.05, "HSE06": -0.08}}, "0": {"r²SCAN at the core": "4 Zn + 3 Te at 2.40–2.81 Å, 1.0 μB", "r²SCAN in the perfect crystal": "1 Zn + 4 Te at 2.43–2.67 Å, 1.0 μB", "binding_eV": {"r²SCAN": 0.81}}, "−1": {"r²SCAN at the core": "4 Zn + 3 Te at 2.33–2.79 Å, 0.0 μB", "r²SCAN in the perfect crystal": "1 Zn + 4 Te at 2.50–2.66 Å, 0.0 μB", "binding_eV": {"r²SCAN": 1.82, "HSE06": 1.79}}, "−2": {"r²SCAN at the core": "2 Zn + 3 Te at 2.41–2.79 Å, 1.0 μB, but not stable while the clean core is neutral, so the core itself may hold these carriers", "r²SCAN in the perfect crystal": "not calculated"}, "−3": {"r²SCAN at the core": "4 Te at 2.60–2.64 Å, 0.0 μB, but not stable while the clean core is neutral, so the core itself may hold these carriers", "r²SCAN in the perfect crystal": "not calculated"}}, "charge_levels": {"about": "Transitions between the charges that count, in eV above the perfect crystal's valence edge, so with no shallow, hydrogen-like ones. HSE06 has only the charges that r²SCAN makes stable, or nearly so, in or near its gap, at the core or in the crystal. The core's are given only within the window in which the clean core stays neutral, as judged by the clean array's bands and by opening or forming a bond to trap two carriers, with like trials of one.", "r²SCAN": {"crystal's_gap": 1.8, "in_the_perfect_crystal": {"+1/−1": 1.57}, "window": [0.44, 1.04], "at_the_core": {"+1/−1": 0.63}, "binding_eV_with_the_Fermi_level_at_the_window's_ends": [-0.05, 0.76]}, "HSE06": {"crystal's_gap": 2.24, "in_the_perfect_crystal": {"+1/−1": 1.93}, "window": [0.5, 1.39], "at_the_core": {"+1/−1": 0.99}, "binding_eV_with_the_Fermi_level_at_the_window's_ends": [-0.08, 0.71]}}, "by_place": {"about": "r²SCAN's binding at each unlike place that it relaxed, with the charge +1 there and in the perfect crystal.", "columns": ["x from the core's middle (Å)", "y", "the clean site's volume (% over the crystal's)", "nearest atoms", "binding (eV)"], "rows": [[7.5, -2.3, 0.9, "3 Zn + 3 Te at 2.50–2.68 Å", -0.05], [1.9, -7.8, 1.4, "3 Zn + 3 Te at 2.55–2.74 Å", -0.09], [4.7, -0.6, 0.5, "3 Te + 3 Zn at 2.58–2.66 Å", -0.17], [3.8, -2.2, 1.7, "2 Zn + 3 Te at 2.47–2.60 Å", -0.2], [-3.2, -4.2, 2.4, "3 Zn + 3 Te at 2.58–2.69 Å", -0.21], [0.0, -2.2, 5.3, "3 Zn + 3 Te at 2.53–2.72 Å", -0.24], [2.0, 1.3, 2.2, "3 Zn + 3 Te at 2.54–2.68 Å", -0.3], [-1.8, 1.3, 1.8, "3 Zn + 3 Te at 2.56–2.65 Å", -0.31]]}, "structures_in_r²SCAN": {"about": "Of the main states. Atoms are given in Å from the guest, with z along the line, and at the core y normal to {111}. The crystal's nearest neighbours are 2.65 Å apart. An interstitial's clean site is the six nearest atoms of the clean cell. A Löwdin charge depends on its basis, and suits only a comparison of the two places.", "clean_core": {"period_ang": 4.32, "in_8.65_ang_of_line": {"rings_of_3_4_5_or_7_atoms": {}, "atoms_without_their_four_usual_neighbours": {"Zn bonded to 3 Te": 2}}, "shortest_and_longest_bonds_ang": {"Zn–Te": [2.56, 2.72]}, "least_and_greatest_bond_angle_deg": [93, 125]}, "at_the_core": {"ang_from_the_core's_middle": 2.0, "side": "the extra half-plane's (compressed)", "clean_site's_Voronoi_volume_percent_over_the_crystal's": 1.8, "electron's_potential_energy_at_the_clean_site_over_the_far_atoms'_eV": -0.43, "nearest_atoms": "4 Zn + 3 Te at 2.33–2.79 Å", "host_atoms_that_moved_over_0.3_bonds": 2, "Lowdin_charge_e": 0.4, "moment_added_to_the_cell_muB": 0.0, "charge_correction_eV": 0.07, "atoms": ["Cu 0.00 0.00 0.00", "Zn 1.75 -1.20 -0.96", "Zn 1.61 -0.97 1.56", "Zn -1.88 -1.45 0.91", "Te -2.07 1.38 0.63", "Zn 0.44 2.49 0.50", "Te -0.75 -2.25 -1.43", "Te 1.54 1.50 -1.77", "Te 1.63 1.52 2.63", "Te -0.46 -2.14 3.05", "Zn -1.99 -1.25 -3.54", "Zn -3.32 2.27 -1.54", "Te -2.10 1.38 -3.71", "Zn 0.30 2.40 -3.87"]}, "in_the_perfect_crystal": {"nearest_atoms": "3 Te + 3 Zn at 2.59–2.63 Å", "host_atoms_that_moved_over_0.3_bonds": 0, "Lowdin_charge_e": 0.51, "moment_added_to_the_cell_muB": 0.0, "charge_correction_eV": 0.06, "atoms": ["Cu 0.00 0.00 0.00", "Te 1.97 1.33 -1.04", "Te -0.60 -2.30 -1.04", "Te -1.88 1.33 1.18", "Zn 1.98 -1.40 -1.02", "Zn 0.70 2.23 1.21", "Zn -1.87 -1.40 1.21", "Te -1.83 1.29 -3.16", "Zn 0.65 2.20 -3.21", "Zn -1.86 -1.35 -3.21", "Zn -3.11 2.20 -1.04", "Te 1.93 1.29 3.34", "Te -0.57 -2.25 3.34", "Te 3.18 -2.25 1.17", "Zn 1.93 -1.36 3.34"]}}, "run_times": ["r²SCAN relaxation of the host alone in the dipole's cell, with a search for lower electronic states, in our DFT code (576 atoms): 57 s on one H100.", "a search of a defect's sites and shapes, with the learned potential PET-MAD, 2 runs (576 atoms): 294 to 340 s each on 16 vCPUs (AMD EPYC).", "r²SCAN relaxation of the defect in the dipole's cell, with a search for lower electronic states, in our DFT code, 42 runs (577 atoms): 69 to 375 s each on one H100.", "relaxations with a learned potential, and not DFT, 16 runs (577 atoms): 5 to 27 s each on one shared H100.", "r²SCAN relaxation of the host after the guest has left, in the dipole's cell, with a search for lower electronic states, in our DFT code, 8 runs (576 atoms): 59 to 684 s each on one H100.", "HSE06 single point of the defect in the dipole's cell, with a search for lower electronic states, in our DFT code, 4 runs (577 atoms): 160 to 170 s each on one H100.", "HSE06 single point of the host alone in the dipole's cell, with a search for lower electronic states, in our DFT code (576 atoms): 124 s on one H100.", "r²SCAN relaxation of carriers that the clean core traps, in the dipole's cell, with a search for lower electronic states, in our DFT code, 6 runs (576 atoms): 71 to 359 s each on one H100.", "HSE06 single point of carriers that the clean core traps, in the dipole's cell, with a search for lower electronic states, in our DFT code, 3 runs (576 atoms): 129 to 148 s each on one H100.", "dielectric-dependent r²SCAN hybrid single point of the defect in the dipole's cell, with a search for lower electronic states, in our DFT code (577 atoms): 208 s on one H100.", "dielectric-dependent r²SCAN hybrid single point of the host alone in the dipole's cell, with a search for lower electronic states, in our DFT code (576 atoms): 190 s on one H100.", "r²SCAN relaxation of the host alone in the perfect supercell, with a search for lower electronic states, in our DFT code (576 atoms): 49 s on one H100.", "r²SCAN relaxation of the defect in the perfect supercell, with a search for lower electronic states, in our DFT code, 15 runs (577 atoms): 69 to 199 s each on one H100.", "HSE06 single point of the defect in the perfect supercell, with a search for lower electronic states, in our DFT code, 3 runs (577 atoms): 154 to 155 s each on one H100.", "HSE06 single point of the host alone in the perfect supercell, with a search for lower electronic states, in our DFT code (576 atoms): 127 s on one H100.", "dielectric-dependent r²SCAN hybrid single point of the defect in the perfect supercell, with a search for lower electronic states, in our DFT code (577 atoms): 204 s on one H100.", "dielectric-dependent r²SCAN hybrid single point of the host alone in the perfect supercell, with a search for lower electronic states, in our DFT code (576 atoms): 191 s on one H100."]}